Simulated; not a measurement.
{"material": "ZrO2 with Al on 12.5% of the cation sites and W on 6.25% of the cation sites, stress-free", "wanted": "its permittivity, stiffness and piezoelectric constants", "series": ["Fluorite oxides with 4 Al on cation sites and 2 W on cation sites, in a cell of 32 formula units, stress-free: the host changes", "ZrO2 with 2n Al on cation sites and n W on cation sites, in a cell of 32 formula units, stress-free: the number n changes", "ZrO2 with 4 X on cation sites and 2 W on cation sites, in a cell of 32 formula units, stress-free: the element X changes"], "method": "Plane-wave PAW DFT in our DFT code, at 0 K, in a neutral periodic cell of 32 formula units, Zr26Al4W2O64, with a smooth cutoff centred at 570 eV (510 in HSE06). Structures were searched with the learned potential PET-MAD, and relaxed on the forces of r²SCAN+rVV10. The cations are in one fixed quasi-random arrangement. The search for the tetragonal phase leans against forms in which Hf and Zr lose their eighth bond, so such a form can lie lower. The cell's edges are relaxed and its angles held, but for the monoclinic one. Values in r²SCAN, PBEsol, LDA and HSE06 are each relaxed again in that functional, on its own lattice. Gaps are between the last filled and the first empty level on four k-points that include Γ, after a search for lower electronic states. Optical permittivities and Born charges are by perturbation theory, on k-points that our DFT code refines. The ions' harmonic response, the stiffness and the Berry phases are by finite differences on the k-point (¼, ¼, ¼), and in HSE06 on those four points.", "definitions": "Permittivities are relative and at fixed strain, stiffnesses are at fixed field, and piezoelectric constants are the proper ones. All are those of one domain, with no part from moving walls, hopping defects or a change of phase. Axes 1, 2 and 3 are x, y and z, which lie along or near each cell's a, b and c. In the polar phase a is the long axis, and c points along the polarisation as counted from the fluorite structure. The tetragonal phase has a cell like the fluorite's, and its fourfold axis is that of its largest shift, which is usually a. d33f is along c, with the plane across it clamped. A mean is a third of the trace. The effective polar frequency is that at which one vibration with all the Born charges' strength would give the ions' part of the permittivity. The shifts are means along axis 3, for a field or a strain along it, and linearity is tested only there. Coordinations are Hoppe's effective ones.", "known_errors": ["Mean errors of r²SCAN+rVV10 against measurements at room temperature, with marks that were set beforehand: monoclinic and polar fluorites' static permittivity, 17% on 4 values (mark 25%); bulk yttria-stabilised zirconia's static permittivity, 21% on 4 values (mark 20%) and 44% on 1 change with doping, which misses; doped tetragonal and cubic films' static permittivity, 41% on 6 values (mark 25%), which misses; yttria-stabilised zirconia's optical permittivity, 9% on 1 value (mark 10%).", "For HfO2 and its alloys alone, the sizes were off by these amounts: static permittivity −31 to +145% (8 values).", "For ZrO2 and its alloys alone, the sizes were off by these amounts: static permittivity −11 to +27% (6 values); optical permittivity +9% (1 value).", "Laboratories differ by up to about half on these permittivities. Stiffnesses, piezoelectric constants, strained films and uncompensated vacancies weren't checked against measurements.", "Against denser k-meshes, in one or two doped cells, the semilocal permittivities, stiffnesses and e33 moved by 0.2% at most, and the shears' e by under 2%, but the one k-point splits tetragonal HfO2's two equal principal values by up to 6%.", "In 16 polar cells VASP, along our DFT code's patterns of shifts, differed on average by 2.9% in the ions' part of ε33, 3.7% in e33 and 0.6% in C33.", "In 3 doped hafnias, the standard deviation between two or three quasi-random arrangements was 0 to 2% in the monoclinic phase's mean static permittivity, 1 to 5% in the polar one's, 18 to 39% in the tetragonal one's and 7 to 43% in e33.", "In 5 doped zirconias, the standard deviation between two or three quasi-random arrangements was 0 to 1% in the monoclinic phase's mean static permittivity, 1 to 10% in the polar one's, 2 to 7% in the tetragonal one's and 3 to 32% in e33."], "doubts": ["Some of these results are doubtful; see the notes after them."], "phases": {"polar orthorhombic (Pca2₁)": {"not_found": "It relaxed to a structure nearer to the tetragonal phase. It ended 0.33 Å rms from the pure tetragonal phase, with 1 atom over 0.7 Å from its sites, and 14% of the way to the polar phase."}, "tetragonal (P4₂/nmc)": {"mean_static_permittivity": {"r²SCAN+rVV10": 31.6, "r²SCAN": 33.6, "PBEsol": 33.1, "LDA": 31.0, "HSE06": 34.1}, "static_permittivity's_principal_values": {"r²SCAN+rVV10": [19.3, 30.4, 45.0], "r²SCAN": [19.2, 31.0, 50.4], "PBEsol": [20.6, 31.6, 47.1], "LDA": [20.6, 29.9, 42.6], "HSE06": [18.8, 29.6, 53.9]}, "mean_optical_permittivity": {"r²SCAN+rVV10": 4.94, "r²SCAN": 4.9, "PBEsol": 5.38, "LDA": 5.39, "HSE06": 4.57}, "Hill_bulk_and_shear_moduli_GPa": {"r²SCAN+rVV10": [185, 65]}, "gap_eV": {"r²SCAN+rVV10": 3.28, "r²SCAN": 3.3, "PBEsol": 2.93, "LDA": 2.86, "HSE06": 4.47}, "lattice_constants_A": {"r²SCAN+rVV10": [5.224, 5.036, 5.052], "r²SCAN": [5.249, 5.047, 5.065], "PBEsol": [5.207, 5.031, 5.046], "LDA": [5.145, 4.995, 5.006], "HSE06": [5.235, 5.032, 5.053]}, "share_of_Hf_and_Zr_with_eight_bonds_of_those_that_vacancies_allow": {"r²SCAN+rVV10": 0.58, "r²SCAN": 0.54, "PBEsol": 0.54, "LDA": 0.58, "HSE06": 0.54}, "what_explains_them_in_r²SCAN+rVV10": {"volume_per_cation_site_A3": 33.23, "density_g_per_cm3": 6.046, "by_element": {"Al": {"coordination": 4.5, "bond_A": 1.848, "bader_charge_e": 2.59, "mean_born_charge_e": 3.29, "shift_against_O_pm_per_MV_per_cm": 0.84}, "Zr": {"coordination": 6.4, "bond_A": 2.137, "bader_charge_e": 2.69, "mean_born_charge_e": 5.34, "shift_against_O_pm_per_MV_per_cm": 1.66}, "W": {"coordination": 5.3, "bond_A": 1.898, "bader_charge_e": 3.13, "mean_born_charge_e": 6.58, "shift_against_O_pm_per_MV_per_cm": 1.4}, "O": {"coordination": 2.9, "bond_A": 2.064, "bader_charge_e": -1.35, "mean_born_charge_e": -2.58}}, "largest_shear_stress_that_the_held_shape_leaves_GPa": 0.3, "anions'_mean_tetragonal_shift_along_a_b_c_A": [0.35, 0.04, 0.01], "effective_polar_frequency_per_cm": 263, "ions'_part_of_the_permittivity_33": {"linear": 37.7, "between fields of ±1 MV/cm": 39.3}}}, "monoclinic (P2₁/c)": {"mean_static_permittivity": {"r²SCAN+rVV10": 22.1, "r²SCAN": 22.7, "PBEsol": 21.5, "LDA": 20.5, "HSE06": 21.6}, "static_permittivity's_principal_values": {"r²SCAN+rVV10": [16.3, 21.3, 28.8], "r²SCAN": [16.6, 21.6, 30.0], "PBEsol": [16.9, 21.5, 26.2], "LDA": [16.2, 20.5, 24.6], "HSE06": [16.2, 20.6, 27.9]}, "mean_optical_permittivity": {"r²SCAN+rVV10": 4.8, "r²SCAN": 4.77, "PBEsol": 5.23, "LDA": 5.24, "HSE06": 4.45}, "Hill_bulk_and_shear_moduli_GPa": {"r²SCAN+rVV10": [195, 76]}, "gap_eV": {"r²SCAN+rVV10": 3.03, "r²SCAN": 3.07, "PBEsol": 2.58, "LDA": 2.51, "HSE06": 4.21}, "lattice_constants_A": {"r²SCAN+rVV10": [5.339, 5.089, 5.099], "r²SCAN": [5.355, 5.103, 5.112], "PBEsol": [5.311, 5.082, 5.114], "LDA": [5.251, 5.038, 5.087], "HSE06": [5.334, 5.095, 5.103]}, "what_explains_them_in_r²SCAN+rVV10": {"angles_deg": [90.0, 90.0, 98.4], "volume_per_cation_site_A3": 34.26, "density_g_per_cm3": 5.864, "by_element": {"Al": {"coordination": 5.0, "bond_A": 1.899, "bader_charge_e": 2.59, "mean_born_charge_e": 3.41, "shift_against_O_pm_per_MV_per_cm": 0.59}, "Zr": {"coordination": 6.4, "bond_A": 2.125, "bader_charge_e": 2.68, "mean_born_charge_e": 5.27, "shift_against_O_pm_per_MV_per_cm": 0.63}, "W": {"coordination": 5.3, "bond_A": 1.917, "bader_charge_e": 3.12, "mean_born_charge_e": 6.46, "shift_against_O_pm_per_MV_per_cm": 0.7}, "O": {"coordination": 3.0, "bond_A": 2.074, "bader_charge_e": -1.35, "mean_born_charge_e": -2.56}}, "effective_polar_frequency_per_cm": 322, "ions'_part_of_the_permittivity_33": {"linear": 16.4, "between fields of ±1 MV/cm": 16.4}}}}, "changes": {"from": "ZrO2, stress-free", "the tetragonal phase's mean static permittivity": {"r²SCAN+rVV10": -17.1, "r²SCAN": -23.2, "PBEsol": -18.4, "LDA": -9.2, "HSE06": -18.2, "methods_agree_on_the_sign": "yes"}, "the monoclinic phase's mean static permittivity": {"r²SCAN+rVV10": 2.3, "r²SCAN": 2.6, "PBEsol": 0.9, "LDA": 1.0, "HSE06": 2.4, "methods_agree_on_the_sign": "yes"}}, "r²SCAN+rVV10_structure_of_the_tetragonal_phase": {"cell_A": [[10.448, 0.0, 0.0], [0.0, 10.072, 0.0], [0.0, 0.0, 10.105]], "fractional_positions": {"Al": "0.0001 0.0088 0.9853; 0.5073 0.5327 0.5716; 0.5113 0.7518 0.7626; 0.7665 0.4932 0.2410", "Zr": "0.9932 0.9975 0.4820; 0.0000 0.2401 0.2308; 0.0023 0.2454 0.7430; 0.9896 0.5110 0.9936; 0.9996 0.5013 0.4934; 0.9994 0.7693 0.2221; 0.9900 0.7682 0.7493; 0.2567 0.0132 0.2562; 0.2563 0.0151 0.7612; 0.2457 0.2592 0.9919; 0.2615 0.2569 0.5096; 0.2439 0.5103 0.7417; 0.2570 0.7695 0.9877; 0.2459 0.7684 0.5028; 0.5056 0.9937 0.0063; 0.4941 0.9961 0.5190; 0.5239 0.2679 0.7422; 0.4831 0.5043 0.0002; 0.4979 0.7233 0.2783; 0.7384 0.9743 0.2593; 0.7437 0.9970 0.7559; 0.7514 0.2467 0.9946; 0.7665 0.2504 0.4887; 0.7658 0.4978 0.7469; 0.7283 0.7338 0.0235; 0.7448 0.7255 0.5060", "W": "0.2308 0.5209 0.2363; 0.5351 0.2481 0.2546", "O": "0.1697 0.1531 0.1420; 0.1006 0.1259 0.3738; 0.1523 0.1311 0.6337; 0.0984 0.1177 0.8838; 0.0880 0.3983 0.1286; 0.1909 0.3867 0.3573; 0.1116 0.3733 0.6122; 0.1456 0.3693 0.8626; 0.1466 0.6399 0.1126; 0.0750 0.6043 0.3340; 0.1527 0.6182 0.5974; 0.0837 0.6181 0.8525; 0.0896 0.8928 0.0873; 0.1455 0.8659 0.3481; 0.0859 0.8640 0.5963; 0.1628 0.8562 0.8365; 0.4238 0.1321 0.1653; 0.3411 0.1010 0.4125; 0.3995 0.1455 0.6482; 0.3467 0.1053 0.9154; 0.3224 0.4057 0.1225; 0.4311 0.3348 0.3580; 0.3715 0.4064 0.6081; 0.3987 0.3619 0.8730; 0.3860 0.6334 0.1380; 0.3184 0.6148 0.3656; 0.4018 0.6523 0.6556; 0.3261 0.5994 0.9010; 0.3443 0.8984 0.1130; 0.3973 0.8621 0.3788; 0.3334 0.9056 0.6115; 0.4122 0.8600 0.8704; 0.6648 0.1106 0.1251; 0.6001 0.1175 0.3722; 0.6511 0.1314 0.6175; 0.5948 0.1362 0.8779; 0.5713 0.3423 0.1023; 0.6838 0.3518 0.3272; 0.6182 0.3940 0.6095; 0.6487 0.3951 0.8729; 0.6421 0.5928 0.1560; 0.5668 0.6155 0.4286; 0.6426 0.6385 0.6643; 0.5722 0.6560 0.9066; 0.5907 0.8554 0.1487; 0.6418 0.8662 0.4017; 0.5784 0.8871 0.6657; 0.6659 0.8970 0.9128; 0.9171 0.1303 0.0829; 0.8511 0.1119 0.3519; 0.9045 0.1260 0.6015; 0.8364 0.1580 0.8371; 0.8391 0.3760 0.1267; 0.9303 0.3477 0.3853; 0.8627 0.3717 0.6233; 0.9003 0.3871 0.8707; 0.8873 0.6233 0.1294; 0.8208 0.5840 0.3852; 0.8985 0.6235 0.6227; 0.8377 0.6446 0.8766; 0.8425 0.8689 0.1271; 0.8912 0.8533 0.3741; 0.8339 0.8676 0.6284; 0.9158 0.9142 0.8638"}}, "notes_on_the_results": {"doubts": ["In every method the tetragonal cell has distorted with the cell's own period, and only 54 to 58% of the Hf and Zr that could have eight bonds keep them. That can halve its permittivity."]}, "run_times": ["one phase's search with PET-MAD, and its r²SCAN+rVV10 relaxations in our DFT code, 6 runs (96 atoms): 126 to 2,574 s each on 8 vCPUs (AMD EPYC, Intel Xeon).", "r²SCAN+rVV10 relaxations and responses to fields and strains, for 2 phases, in our DFT code (96 atoms): 2,011 s on 16 vCPUs (Intel Xeon).", "the phases relaxed again in r²SCAN, in our DFT code, with steps from PET-MAD (96 atoms): 161 s on 8 vCPUs (Intel Xeon).", "r²SCAN relaxations and responses to fields and strains, for 2 phases, in our DFT code (96 atoms): 1,182 s on 16 vCPUs (Intel Xeon).", "the phases relaxed again in PBEsol, in our DFT code, with steps from PET-MAD (96 atoms): 173 s on 8 vCPUs (AMD EPYC).", "PBEsol relaxations and responses to fields and strains, for 2 phases, in our DFT code (96 atoms): 1,224 s on 16 vCPUs (Intel Xeon).", "the phases relaxed again in LDA, in our DFT code, with steps from PET-MAD (96 atoms): 346 s on 8 vCPUs (Intel Xeon).", "LDA relaxations and responses to fields and strains, for 2 phases, in our DFT code (96 atoms): 355 s on 16 vCPUs (AMD EPYC).", "HSE06 relaxations and responses to fields and strains, for 2 phases, in our DFT code (96 atoms): 11,793 s on 16 vCPUs (Intel Xeon)."]}